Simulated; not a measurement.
{"formula": "YNb0.75Ta0.25O4", "space_group": "C2/c", "property": "random alloy", "of": {"alloy": "YNb1-xTaxO4", "x": 0.25}, "method": {"name": "r²SCAN on a special quasirandom cell of 120 atoms, at 0 K and without the entropy of mixing; the gap is HSE06's without spin–orbit coupling, self-consistent on one k-point, plus what a dense mesh adds in the end members, and with degenerate band edges averaged", "program": "The DFT code, and icet 4.0 for the arrangement", "known_error": "In our tests on 35 oxides of early transition metals to which it gave over 4 eV, HSE06's gap was always wider than the measured one, mostly an edge of absorption, by 1.0 eV on average; in 15 alloys, mostly of tetrahedral semiconductors, its bowing was 0.2 eV off on average."}, "notes": ["A point with no name holds a band edge of an end member, and in the alloy may lie on a valley's slope.", "In our tests two codes' mixing energies differed by up to 1.3 meV per atom, which here would be 0.04 eV in the interaction parameter.", "The distances are means over each shared site's 4 nearest atoms.", "Our list of phases has no other structure of this formula, so none was compared.", "Coordinates of k are in the reciprocal axes of the conventional cell."], "values": {"band_gap_eV": 5.27, "band_gap_with_spin_orbit_eV": 5.27, "gap_type": "indirect", "valence_top_at": "Γ", "conduction_bottom_at": "near k = (0.11, 0.01, 0.38)", "least_direct_gap_eV": 5.49, "gaps_to_the_conduction_edge_at_other_points_eV": {"near k = (0, 0.85, 0)": 5.31, "near k = (0.01, 0.11, 0.35)": 5.31, "near k = (0.77, 0, −0.37)": 5.5, "near k = (0.21, 1, −0.29)": 5.62}, "bowing_at_this_x_eV": 0.58, "end_members_gaps_in_this_structure_eV": {"YNbO4": 5.24, "YTaO4": 5.77}, "mixing_energy_meV_per_atom": 0.2, "interaction_parameter_eV_per_shared_site": 0.008, "formation_energy_eV_per_atom": -3.487, "density_g_per_cm3": 6.03, "volume_Å3_per_atom": 12.29, "volume_above_vegards_law_percent": 0.0, "mean_nearest_neighbour_distances_Å": {"Nb–O": 1.89, "Ta–O": 1.9}}, "structure": {"cell": {"a": 7.053, "b": 10.978, "c": 5.082, "beta": 131.44}, "sites": [["Y", "4e", 0, 0.1292, 0.25], [{"Nb": 0.75, "Ta": 0.25}, "4e", 0, 0.6061, 0.25], ["O", "8f", 0.1593, 0.2898, 0.6612], ["O", "8f", 0.2457, 0.4679, 0.2047]], "relaxed_in": "r²SCAN", "starting_structure": "one between the relaxed YNbO4 and YTaO4, both begun in the structure of YNbO4, which is a measured one from the Crystallography Open Database"}, "ground_state": {"method": "r²SCAN", "program": "dft", "energy_above_hull_meV_per_atom": 0}, "notes_on_the_results": {"notes": ["The structure is the supercell's average, in YNbO4's symmetry, and the atoms lie up to 0.05 Å from its sites. A learned potential took the relaxation's first steps, and DFT finished it.", "The formation energy is relative to hcp Y (ferromagnetic in r²SCAN, unlike the real metal; the moments lower it by about 40 meV per atom), bcc Nb, bcc Ta and O₂ molecules."]}, "run_times": {"this_property": ["The learned potential PET-MAD, first guess at the structure, which DFT may not use, 2 runs (12 atoms): 12 to 15 s each on 4 vCPUs (AMD EPYC).", "r²SCAN single point, 6 runs (12 atoms): from 10 s to 17 s (both of those: 75 k-points, spin-polarised) on 4 vCPUs, summing to 79 s.", "r²SCAN relaxation, 2 runs (12 atoms, 75 k-points): 10 s (6 steps) and 12 s (5 steps) on 4 vCPUs (AMD EPYC).", "r²SCAN relaxation (120 atoms, 2×2×2 k-mesh, 5 steps): 69 s on 16 vCPUs (AMD EPYC).", "r²SCAN single point with band energies, 7 runs (12 atoms): from 4 s to 10 s (both of those: 75 k-points, bands at 27 k-points) on 4 vCPUs (AMD EPYC), summing to 52 s.", "r²SCAN single point with band energies, 2 runs: 6 s (12 atoms, 75 k-points, bands at 110 k-points) and 52 s (120 atoms, 1 k-point, bands at 10 k-points) on 16 vCPUs (AMD EPYC).", "The learned potential PET-MAD, relaxations of the shaken end members, with the choice of their supercell (120 atoms): 63 s on 4 vCPUs (AMD EPYC).", "HSE06 single point with band energies, 4 runs (12 atoms, bands at 6 k-points): from 14 s (45 k-points) to 19 s (10 k-points) on 16 vCPUs (AMD EPYC), summing to 66 s.", "icet and the learned potential PET-MAD, search for a special quasirandom structure, and its relaxation to start DFT from (120 atoms): 45 s on 4 vCPUs (AMD EPYC).", "r²SCAN+SOC single point with band energies, 2 runs (12 atoms, 10 k-points, bands at 6 k-points): 12 to 13 s each on 4 vCPUs (AMD EPYC).", "HSE06 single point with unfolded bands (120 atoms, 1 k-point, bands at 6 k-points): 40 min on 16 vCPUs (AMD EPYC).", "Together these used 12 vCPU-hours.", "Its runs, timed or not, include those on its pure end members."]}}